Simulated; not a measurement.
{"title": "O₃ breaking its O–O bond, on bare Ru(0001)", "sort": "an etchant's dissociation", "process": "chemical etching, by neutral molecules or atoms in a vacuum, with no ions, light or solvent", "equation": "the surface + O₃(g) → O (on 3 Ru) + O₂ (on 3 Ru)", "notation": "A star marks an atom that is bound to the rest of the solid, a dot a dangling bond, and (g) one molecule or atom in the gas.", "surface": "bare Ru(0001).", "molecules": ["O₃, ozone"], "series": [{"series": "A molecule breaks one of its bonds on a bare surface (the surface: bare Ru(0001))", "what_changes": "the etchant", "here": "O₃"}, {"series": "A molecule breaks one of its bonds on a bare surface (the etchant: O₃)", "what_changes": "the surface and its site", "here": "bare Ru(0001)"}], "method": {"slab": "The slab was cut from the bulk crystal, with 4 atomic layers. The lowest 2 are held at the bulk's places. For this record DFT relaxed all but the 32 held atoms of the slab's 64 (Ru₆₄), in a periodic cell of 10.79 by 10.79 Å at 120° (1.01 nm²) that is 25 Å high.", "dft": "Plane-wave PAW DFT, with a cutoff of 540 eV (around which the plane waves fade out), a 3×3 mesh of k-points shifted from Γ by 0.5 and 0.5 of a step, Gaussian smearing of 0.2 eV and a dipole correction. Each gas is one molecule in a box, at the same cutoff. Structures were converged on r²SCAN+rVV10's own forces, to 0.03 eV/Å unless a doubt says otherwise, by our optimiser, in which a learned potential only chooses the next point. Each energy is then a single point with a search for lower electronic states, magnetic ones included. The values in rev-vdW-DF2 and RPBE are such single points on r²SCAN+rVV10's structures, and not those methods' own minima or saddles. RPBE has no dispersion term, so can put a state that dispersion binds, as it does a large adsorbed molecule, far too high.", "search": "Paths were searched with the potential PET-MAD (PET-MAD-S 1.6, learned from r²SCAN without spin), with D3(BJ) added. From 2 choices of reacting atoms it relaxed 80 poses with the bonds half made, tried to climb from 16 of them to saddles, and drove the bonds from 10 other starts, and found 9 paths, repeats included. The choices were of these sorts: with only O drawn to Ru; with O drawn to Ru and O to Ru. One of the lowest paths was then tried in DFT. A lower path, or another reaction altogether, may exist. Any barrier between the gas and the path's start wasn't searched for in DFT. Beside those counts, a second search from 40 new starts, with another learned potential, offered DFT no further path. The lowest product was sought from poses of the whole gas, and then by 606 relaxations in another learned potential, with the fragments set down at random sites or as in like cases' products. DFT relaxed 4 of the forms that those searches gave. The times that are listed leave out those searches' runs on the potentials.", "zero_point_terms": "They are harmonic, from the vibrations of 4 atoms at and around the reacting bonds, with all the others held.", "warnings": "The optimiser's points go through the program's interface for dynamics, which can warn of a trajectory's energy whenever the search jumps to an unrelated structure. A real change of electronic state at a given structure shows against its single point, and is then listed as a doubt."}, "known_errors": ["This sort of step hasn't been checked against measurements. Where 17 saddles from the same search were set against experiments, mostly for small molecules on silicon and metals, r²SCAN+rVV10's energy from the gas was off by 0.38 eV on average (70% of their mean size), and too low in 16. In a related check of 14 measured bonds of H, O, Cl and I atoms to metals, r²SCAN+rVV10 overbound by a mean 12% (28% in the four with a halogen), where RPBE erred by 5%.", "In a random 44 steps with a whole barrier, a harder search from another seed moved that by a mean 0.04 eV (3%), and lowered no highest saddle by over 0.05 eV, but in two it found only a barrier 0.3 or 0.5 eV (5 or 48%) higher. Of eight with a partial or stray path, it lowered one by 1.05 eV (75% of those barriers' mean). Of 11 with no barrier, it gave a saddle in one. ", "Energies are electronic ones, extrapolated to no smearing, with no zero-point, thermal or entropy terms and no spin–orbit coupling. They hold for this slab and coverage, and the slab's size wasn't varied for this case."], "doubts": ["Some of these results are doubtful; see the notes after them."], "reacting_bonds": {"mechanism_searched": "One O–O bond parts. The halves were drawn towards open atoms of the surface, but are free to end anywhere, or to part further.", "site_and_mechanism": "with only O drawn to Ru", "bonds_to_break": ["O65–O66"], "pairs_that_the_search_drew_together": ["Ru49–O65"]}, "outcome": "No barrier was found along this path. DFT followed it downhill to the reacted state. It starts 0.24 eV below the reactants apart, with the gas's nearest atom 3.7 Å from one of the surface's.", "values": [{"quantity": "barrier from the path's start to its end", "definition": "No saddle was found, in r²SCAN+rVV10. The other methods didn't test that.", "eV": {"r²SCAN+rVV10": 0.0}}, {"quantity": "reaction energy", "definition": "The energy of the path's end less that of the reactants apart. It's negative where the step releases energy. The product is the minimum in which this path ends, and may not be the lowest.", "eV": {"r²SCAN+rVV10": -7.19, "rev-vdW-DF2": -6.57, "RPBE": -5.39}, "agreement": "The slab's 2 methods with dispersion agree on the sign, and span 0.62 eV, or 9% of r²SCAN+rVV10's value. RPBE, without dispersion, has the same sign as r²SCAN+rVV10.", "zero_point_term_to_add_eV": {"r²SCAN+rVV10": 0.05}}], "notes": ["A separate search over sites and conformers found no product of this equation alone that lies more than 0.05 eV below this path's."], "states": {"about": "All of these are r²SCAN+rVV10's, unless a key names another method. An atom's number is its place in the cell, and a bonded neighbour is any atom within about 1.3 times the sum of the covalent radii, which at a saddle can be a mere contact. Energies count from the surface before the step, with any arriving gas far away. Atoms' moments are Hirshfeld's. Where a molecule has no bound empty level, its LUMO is a state of its box. A d band's centre is taken from 10 eV below the Fermi level to 5 eV above. The dipole is the whole cell's, and is positive where its positive end is on top.", "in_order": [{"state": "the surface before the step", "is": "a minimum", "bonded_neighbours_Å": {"Ru49": "9 Ru at 2.57 to 2.70"}, "bader_charges_e": {"Ru49": -0.06}, "work_function_eV": 5.15, "d_band_centres_from_the_fermi_level_eV": {"Ru49": -1.65}, "dipole_e_Å": 0.02}, {"state": "the arriving gas", "is": "a molecule of O₃", "lengths_Å": {"O65–O66": 1.27}, "bonded_neighbours_Å": {"O65": "O66 1.27", "O66": "O67 1.27, O65 1.27"}, "bader_charges_e": {"O65": -0.1, "O66": 0.21}, "moments_muB": {"molecule": 0.0, "O65": -0.34, "O67": 0.34}, "homo_lumo_gap_eV": {"r²SCAN+rVV10": 2.37}}, {"state": "the path's start", "is": "no minimum, but the point from which DFT's free relaxation began, as the potential's search placed it", "energy_eV": -0.24, "lengths_Å": {"O65–O66": 1.29, "Ru49–O65": 3.66}}, {"state": "the path's end", "is": "a minimum", "energy_eV": -7.19, "lengths_Å": {"O65–O66": 2.97, "Ru49–O65": 1.97}, "bonded_neighbours_Å": {"Ru49": "O65 1.97, 9 Ru at 2.57 to 2.87", "O65": "Ru61 1.96, Ru49 1.97, Ru50 2.02", "O66": "O67 1.46, Ru55 2.07, Ru50 2.12"}, "bader_charges_e": {"Ru49": 0.26, "O65": -0.89, "O66": -0.48, "sum over the atoms from the gas": -1.8}, "work_function_eV": 5.47, "dipole_e_Å": -0.17, "other_bonds_since_the_reactants": "Ru50–O65, Ru50–O66, Ru54–O67, Ru55–O66 and Ru61–O65 formed"}]}, "structures": {"about": "Positions in Å of the reacting groups and the atoms that hold them, with the vacuum along +z. The minima and saddles are r²SCAN+rVV10's. The slab is periodic in its plane, so two bonded atoms may be printed a cell apart.", "the path's start": "Ru49 1.35 0.78 12.31; Ru50 -0.01 3.12 12.31; Ru54 2.69 3.12 12.30; Ru55 1.34 5.45 12.30; Ru61 -1.35 0.78 12.31; O65 0.36 1.04 15.82; O66 0.32 0.82 17.09; O67 1.30 1.22 17.79", "the path's end": "Ru49 1.42 0.71 12.36; Ru50 0.00 3.20 12.41; Ru54 2.75 3.14 12.36; Ru55 1.32 5.44 12.34; Ru61 -1.44 0.73 12.37; O65 0.00 1.49 13.47; O66 0.94 4.26 14.00; O67 2.18 3.52 14.18"}, "notes_on_the_results": {"doubts": ["The program warned of the electronic state or energy of the path's start (uncompensated moments)."]}, "run_times": ["search for the step's paths with the learned potential PET-MAD and D3(BJ) (67 atoms): 364 s on 16 vCPUs (Intel Xeon).", "starts for a second search with the learned potential PET-MAD and D3(BJ) (67 atoms): 183 s on 8 vCPUs (Intel Xeon).", "searches for saddles and their ends with a learned potential, and not DFT (67 atoms): 16 s on one shared H100.", "r²SCAN+rVV10 relaxation, with the learned potential PET-MAD choosing the steps, 5 runs (64 to 67 atoms): 110 to 1,745 s each on 16 vCPUs (AMD EPYC, AMD EPYC 9755, Intel Xeon 6975P-C, Intel Xeon Platinum 8488C).", "r²SCAN+rVV10 single point, with a search for lower electronic states, 7 runs (64 to 67 atoms): 600 to 1,536 s each on 16 vCPUs (AMD EPYC, AMD EPYC 9755, Intel Xeon 6975P-C).", "r²SCAN+rVV10 relaxation of a molecule in the DFT code, with the learned potential PET-MAD choosing the steps, 2 runs (3 atoms): 35 to 133 s each on 8 vCPUs (AMD EPYC).", "r²SCAN+rVV10 single point of a molecule in the DFT code, with a search for lower electronic states, 2 runs (3 atoms): 69 to 90 s each on 8 vCPUs (AMD EPYC).", "r²SCAN+rVV10 search for saddles and their ends in the DFT code, with the learned potential PET-MAD choosing the steps (67 atoms): 5,797 s on 16 vCPUs (Intel Xeon).", "rev-vdW-DF2 single point of a molecule in the DFT code, with a search for lower electronic states (3 atoms): 36 s on 8 vCPUs (AMD EPYC).", "RPBE single point of a molecule in the DFT code, with a search for lower electronic states (3 atoms): 18 s on 8 vCPUs (AMD EPYC).", "rev-vdW-DF2 single point, with a search for lower electronic states, 2 runs (64 to 67 atoms): 244 to 306 s each on 16 vCPUs (AMD EPYC, Intel Xeon).", "RPBE single point, with a search for lower electronic states, 2 runs (64 to 67 atoms): 339 to 365 s each on 16 vCPUs (AMD EPYC).", "r²SCAN+rVV10 force constants by finite differences in the DFT code, 2 runs (64 to 67 atoms): 227 to 1,098 s each on 16 vCPUs (Intel Xeon).", "r²SCAN+rVV10 force constants by finite differences in the DFT code (3 atoms): 182 s on 8 vCPUs (AMD EPYC)."]}